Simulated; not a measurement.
{"formula": "CsCoNpSe3", "space_group": "Cmcm", "property": "refractive index and optical absorption", "method": {"name": "r²SCAN+rVV10 by independent particles, moved to HSE06's gap, without excitons, local fields, phonons or spin–orbit coupling", "program": "dft", "known_error": "We have no test on magnets, and in our tests on 54 other crystals with direct gaps over 1.2 eV, it missed the refractive index measured below the gap by 3% on average."}, "notes": ["In a magnet one shift for all transitions is crude, and those within an ion's own shell, which colour many such crystals, are missing. Its magnetic order, with its orbitals, has less symmetry than the given structure, and so adds to any difference between polarisations. Domains, or warmth, would average that part out. With Np, spin–orbit coupling could lower the edge by anything from almost nothing to about 1.2 eV, and no value from this spectrum is corrected for that. If p, d or f levels of Np form a band edge, spin–orbit coupling mixes them, which can brighten a weak or forbidden transition, though not one that parity forbids, and can shrink the spread between polarisations. r²SCAN+rVV10 misplaces the f levels of Np, so the transitions from or to them are unreliable.", "Spin–orbit coupling, which is left out, splits a partly filled f shell, and may change the gap and this spectrum markedly.", "HSE06 can open a false gap in a magnetic chalcogenide, pnictide or intermetallic compound of V, Cr, Fe, Co or Ni that is really a metal, or make a real gap far too wide: in one of our tests three times the measured one.", "The onsets share the error of HSE06's gap. We have no test on such magnets, and in our tests on four magnetic dioxides of actinides HSE06 missed the measured gap by 0.3 eV on average.", "The remaining notes are on the crystal's structure and ground state.", "A partly filled 5f shell has several states in r²SCAN, and a calculation can end in one that is up to 0.1 eV per atom above the lowest, with another gap and another ranking of the magnetic orders.", "The ground state's moments on neptunium are the spins alone, without the orbital moments that spin–orbit coupling brings. The real moments on neptunium, and their order, may be quite different, or they may vanish.", "r²SCAN puts the filled 5f levels of neptunium too high and the empty ones too low, so the real gap may be much wider than r²SCAN's.", "r²SCAN+rVV10 can choose the wrong magnetic order, or give one to a crystal that really has none."], "caution": "Some of these results are doubtful; see the notes after them.", "values": {"refractive_index_at_long_wavelengths": 3.03, "electronic_permittivity": 9.2, "refractive_index_at_589_nm": 2.57, "refractive_index_at_589_nm_by_polarisation": {"along a": 2.86, "along b": 2.5, "along c": 2.35}, "birefringence_at_long_wavelengths": 1.422, "birefringence_at_589_nm": 0.746, "abbe_number": null, "onset_of_direct_absorption_at_1_per_μm_eV": 0.84, "onset_above_band_gap_eV": 0.0, "onset_of_direct_absorption_at_10_per_μm_eV": 0.86, "direct_absorption_at_589_nm_per_μm": 8.2, "efficiency_of_an_ideal_solar_cell_0.5_μm_thick_by_direct_absorption_percent": 26.9}, "structure": {"cell": {"a": 4.096, "b": 15.846, "c": 10.756}, "sites": [["Cs", "4c", 0, 0.2629, 0.25], ["Co", "4c", 0, 0.5395, 0.25], ["Np", "4a", 0, 0, 0], ["Se", "4c", 0, 0.947, 0.25], ["Se", "8f", 0, 0.3802, 0.5604]], "relaxed_in": "r²SCAN+rVV10", "starting_structure": "a calculated one from the Open Quantum Materials Database"}, "ground_state": {"method": "r²SCAN+rVV10", "program": "dft", "energy_above_hull_meV_per_atom": 0, "magnetic_order": "antiferromagnetic"}, "notes_on_the_results": {"notes": ["Every transition is moved up by 0.40 eV, which makes the least direct gap 0.84 eV, as in HSE06. That is also its band gap.", "The transition across r²SCAN+rVV10's least direct gap is weak: its Kane energy 2|p|²/m is 0.32 eV, as a mean over polarisations (0.34 along a, 0.00 along b and 0.62 along c). No transition at that point up to 3.0 eV higher has a mean Kane energy of 1 eV. But absorption is strong just above that gap, so the transition across the least direct gap doesn't describe the edge.", "Some polarisation reaches 1 per μm at 0.84 eV, and at 1.08 eV all of them do, a spread of 0.24 eV. By axis, it is first reached at 0.84 eV along a, 1.08 eV along b and 0.84 eV along c.", "Up to 8 eV, the mean ε₂, smoothed by 0.1 eV, has peaks of 10 at 1.0 eV and 2.3 at 1.7 eV.", "Light of 589 nm lies above the direct gap, so the index there is the real part of a complex one, which we haven't tested and which can change fast with the wavelength. The mean index rises by 0.3596 from 656 to 486 nm, for an Abbe number of 4.4, which doesn't count, since the crystal absorbs at or near those wavelengths.", "Sunlight (AM1.5G) offers 52.4 mA/cm² above the band gap of 0.84 eV, of which a film 500 nm thick on a mirror, with no reflection at its front, absorbs 52.3. With only the radiative loss of a perfect absorber with that gap, a film's efficiency would be 26.9%.", "The order of its spins splits polarisations that the given structure makes alike, so the spread of the onsets is unsure, and the birefringence may owe something to that order.", "The remaining notes are on the crystal's structure and ground state.", "In its magnetic order, a distortion strains the crystal by up to 0.5% and shifts atoms by up to 0.02 Å, which is averaged out in the structure that is given.", "The ground state's band edges weren't searched for again with spin–orbit coupling, so its gap with that may be too wide."]}, "run_times": {"this_property": ["HSE06 single point with band energies, 2 runs (24 atoms, 12 k-points, bands at 7 k-points, spin-polarised): 42 to 79 min each on 32 vCPUs (Intel Xeon).", "PBEsol+U single point, with its SCF unconverged, 2 runs (24 atoms, 4 k-points, spin-polarised): 5.9 to 11 min each on 4 vCPUs (Intel Xeon).", "PBEsol+U single point (24 atoms, 4 k-points, spin-polarised): 3.7 min on 16 vCPUs (AMD EPYC).", "PBEsol+U single point (24 atoms, 4 k-points, spin-polarised): 51 s on 4 vCPUs (Intel Xeon).", "PBEsol+U search for the lowest filling of the orbitals (24 atoms, 4 k-points, spin-polarised, light settings): 19 min on 4 vCPUs (Intel Xeon).", "r²SCAN+rVV10 single point with independent-particle optics, with its SCF unconverged, 2 runs (24 atoms, 72 k-points, spin-polarised): 11 min (1 k-point for the optics, 99 empty bands) and 16 min (191 empty bands) on 16 vCPUs.", "r²SCAN+rVV10 single point with independent-particle optics, 2 runs (24 atoms, 72 k-points, spin-polarised): 12 min (1 k-point for the optics, 99 empty bands) and 68 min (191 empty bands, k·p interpolation between the k-points) on 32 vCPUs.", "Together these used 118 vCPU-hours."]}}